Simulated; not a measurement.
{"formula": "Mn3Au5", "space_group": "P4/mmm", "property": "Mössbauer parameters", "of": {"nucleus": "197Au"}, "method": {"name": "r²SCAN", "program": "dft", "known_error": "Those of linear gold(I) were 11 to 38% too small, and those of square-planar gold(III) up to 1.9 mm/s off, most of all where the measured one is near zero. These runs use the DFT code's usual PAW data, as the ground state did."}, "notes": ["The hyperfine field rests on the calculated magnetic order, leaves out its orbital and dipolar parts, which can be as large, and isn't given as a value. It has hardly been tested at this nucleus, and may be several times off.", "Spin–orbit coupling is left out, which can move the gradients at and beside Au. In our tests it moved some heavy elements' by next to nothing, and Bi's in Bi₂Se₃ by over half.", "The gradients are those of the magnetic state, whose order, uneven filling of the orbitals or slight distortion can give a site a gradient or an asymmetry that the structure's symmetry forbids.", "The line was fitted to shifts from −1.47 to +2.45 mm/s, so one outside that range may be further off.", "The remaining notes are on the crystal's structure and ground state.", "r²SCAN can give a metal moments that are too large, or that the real one lacks, and can choose the wrong order.", "r²SCAN's large moments on Mn made several metals' volumes over 5% too large in our tests."], "values": {"sites": {"Au1": {"isomer_shift_mm_per_s": null, "quadrupole_splitting_mm_per_s": -2.04, "Vzz_1e21_V_per_m2": -19.2, "asymmetry": 0, "Vzz_axis": "along c (towards a neighbouring Au)", "contact_hyperfine_field_T": null}, "Au2": {"isomer_shift_mm_per_s": null, "quadrupole_splitting_mm_per_s": -1.13, "Vzz_1e21_V_per_m2": -10.7, "asymmetry": 0, "Vzz_axis": "along c (along its bonds to Au and Mn)", "contact_hyperfine_field_T": null}, "Au3": {"isomer_shift_mm_per_s": null, "quadrupole_splitting_mm_per_s": -1.51, "Vzz_1e21_V_per_m2": -14.2, "asymmetry": 0, "Vzz_axis": "along c (along its bonds to Au and Mn)", "contact_hyperfine_field_T": null}}}, "structure": {"cell": {"a": 3.379, "c": 11.681}, "sites": [["Mn", "1a", 0, 0, 0], ["Mn", "2h", 0.5, 0.5, 0.3726], ["Au", "1b", 0, 0, 0.5], ["Au", "2g", 0, 0, 0.2562], ["Au", "2h", 0.5, 0.5, 0.1204]], "relaxed_in": "r²SCAN", "starting_structure": "a calculated one from the Alexandria database"}, "ground_state": {"method": "r²SCAN", "program": "dft", "energy_above_hull_meV_per_atom": 2, "magnetic_order": "antiferromagnetic"}, "notes_on_the_results": {"notes": ["The parameters are for atoms at rest. Velocities are for the γ ray of 77.3 keV. The splitting has the sign of eQVzz, for the ground level's tabulated quadrupole moment Q of +547 mb (Stone, IAEA, INDC(NDS)-0833, 2021). A site's number counts its element's sites in the structure's order.", "At Au1 the isomer shift comes out as +3.33 mm/s.", "At Au1 the calculation gives a contact hyperfine field of zero.", "At Au2 the isomer shift comes out as +2.27 mm/s.", "At Au2 the calculation gives a contact hyperfine field of size 180.8 T.", "At Au3 the isomer shift comes out as +2.05 mm/s.", "At Au3 the calculation gives a contact hyperfine field of size 197.0 T.", "By Löwdin's projections in the DFT code, Au1's d orbitals hold 9.70 electrons, and dxy + dx²−y² − (dxz + dyz)/2 − dz² is +0.02, with z along the axis of Vzz; Au2's d orbitals hold 9.73 electrons, and dxy + dx²−y² − (dxz + dyz)/2 − dz² is +0.01, with z along the axis of Vzz; Au3's d orbitals hold 9.73 electrons, and dxy + dx²−y² − (dxz + dyz)/2 − dz² is +0.02, with z along the axis of Vzz. These counts move charge from anions to cations, so they compare only between sites with like neighbours, and to about 0.03 electron. A positive imbalance makes Vzz more positive, but uneven p orbitals, which aren't counted, often outweigh it.", "The isomer shift is against a source in Pt, from the density at the nucleus by a straight line that is fitted to the measured shifts of 12 sites. It misses those by nearly a fifth of their range, so the shift isn't given as a value."]}, "run_times": {"this_property": ["r²SCAN single point with electric field gradients (16 atoms, 676 k-points, spin-polarised): 71 s on 16 vCPUs (Intel Xeon).", "r²SCAN single point with electric field gradients on a coarser k-mesh as a check (16 atoms, 484 k-points, spin-polarised): 1.8 min on 16 vCPUs (Intel Xeon).", "r²SCAN single point (16 atoms, 484 k-points, spin-polarised): 68 s on 16 vCPUs (AMD EPYC).", "Together these used 65 vCPU-minutes."]}}